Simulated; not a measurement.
{"formula": "W3Se4S2", "space_group": "P-6m2", "property": "point defect", "of": {"defect": "F on S's site"}, "method": {"name": "DD-RSH-CAM supercell at one k-point, with the atoms held where r²SCAN+rVV10 left them after a search in PBEsol, and corrected for its size", "program": "VASP 6.6.1, with our DFT code for the band gap and the permittivities, and pydefect 0.10.1 for the correction", "known_error": "Seventeen donors' levels were 0.19 eV from measured ones on average, but the six deeper than 0.1 eV were 0.4 off and the worst 1.7."}, "notes": ["Charges from +1 to −1 were calculated, in a supercell of 81 atoms whose images lie 9.8 Å apart. There, at one mean-value k-point, away from Γ, VASP relaxed eight defect structures with PBEsol, and then, with r²SCAN+rVV10, the best at each charge that the defect held. A relaxation stops, often at its first step in the second functional, once it is predicted to gain under 4 meV more in the first or 8 meV in the second, and that gain is counted. One that runs out of steps may have up to 50 meV left. The size correction (after Kumagai and Oba) uses a static permittivity of 5.3 to 13.9 by axis.", "Only the nearest neighbours are listed, so longer bonds may be left out.", "The remaining notes are on the crystal's structure and ground state.", "With spin–orbit coupling a gap in r²SCAN+rVV10 is usually too narrow, so it needn't be nearer the real one than the gap without."], "caution": "Some of these results are doubtful; see the notes after them.", "values": {"host_band_gap_eV": 1.17, "stable_charges": [1, 0], "transition_levels": [{"charges": "+1/0", "above_valence_band_eV": 0.3, "below_conduction_band_eV": 0.87}]}, "structure": {"cell": {"a": 3.253, "c": 20.001}, "sites": [["W", "1a", 0, 0, 0], ["W", "2h", "1/3", "2/3", 0.3197], ["Se", "2g", 0, 0, 0.2356], ["Se", "2g", 0, 0, 0.4038], ["S", "2h", "1/3", "2/3", 0.0768]], "relaxed_in": "r²SCAN+rVV10", "starting_structure": "a calculated one from the Alexandria database"}, "ground_state": {"method": "r²SCAN+rVV10", "program": "our DFT code", "energy_above_hull_meV_per_atom": 21, "magnetic_order": "none"}, "notes_on_the_results": {"notes": ["The perfect crystal gains by a distortion that a defect or a carrier set off in another calculation, so it is probably unstable at 0 K, and these numbers are for the undistorted form.", "VASP then ran DD-RSH-CAM on three of the defect's structures and on the perfect cell, with the atoms held. Those are the states that were stable in r²SCAN or might become so, and the hybrid hasn't tested any other charge. The valence-band top is the perfect cell's highest level, moved by r²SCAN's step from its k-point to the true top, and the gap of 1.2 eV is DD-RSH-CAM's by our DFT code. These values leave out spin–orbit coupling, which narrows the ground state's gap by 0.14 eV. DD-RSH-CAM's share of exact exchange falls from 100% at short range to 9% at long range, which is the inverse of the crystal's electronic permittivity, and is half way between at 0.4 Å. Where a band edge is made of d levels whose shell isn't full, DD-RSH-CAM's gap can be far too wide: by 1 to 3 eV in the monoxides from MnO to NiO (Liu et al., 2020, J. Phys.: Condens. Matter 32, 015502). In our tests it is 0.7 eV too wide in TiO₂, whose shell is empty, and in LiCoO₂, whose cobalt has no moment, it is 6.5 eV where HSE06 gives 4.2.", "As the Fermi level rises through the gap, the defect's charge goes from +1 to 0. (+1/0) lies 0.30 eV above the valence-band top and 0.87 eV below the conduction-band bottom. No negative state was found to be stable in the gap (though the crossing (0/−1) lies only 0.19 eV inside the conduction band).", "Counting from the valence-band top, the study from r²SCAN+rVV10's energies, in HSE06's gap of 1.1 eV, has (+1/0) at 0.36 eV. That puts (+1/0) 0.72 eV below HSE06's conduction-band bottom.", "At a charge of +1, it has 3 W at 2.26 Å and 1 S at 2.74 Å, where S had 3 W at 2.43 Å, and lies 0.3 Å off the site. At a charge of 0, with one unpaired electron and 79% of the atoms' spin on one W, it has 2 W at 2.16 Å, where S had 3 W at 2.43 Å (of which 1 W is now 2.85 Å away), and lies 0.5 Å off the site.", "Not every starting structure settled in the search for a distortion that traps an electron at a charge of +1, so a lower state at a charge of 0 may have been missed.", "The remaining notes are on the crystal's structure and ground state.", "At its size, the gap in r²SCAN+rVV10 is typically 20 to 40% too narrow, by our tests, and can be under half the real one."]}, "run_times": {"this_property": ["Our DFT code, r²SCAN DFPT permittivity and Born charges with their ground state (9 atoms, 200 k-points, further k-points of its own for the field's response): 26 s on 16 vCPUs (AMD EPYC).", "Our DFT code, RPA@r²SCAN dielectric matrix at one q-point with its ground state (9 atoms, 9 k-points, 765 empty bands, 150 eV screening cutoff): 31 s on 16 vCPUs (Intel Xeon).", "Our DFT code, DD-RSH-CAM single point, 2 runs (9 atoms, 128 k-points): 76 to 88 s each on 16 vCPUs (Intel Xeon).", "Our DFT code, DD-RSH-CAM's screened stand-in single point with band energies (9 atoms, 128 k-points, bands at 3 k-points): 1.9 min on 16 vCPUs (Intel Xeon).", "Our DFT code, r²SCAN single point, 2 runs (9 atoms): 12 s (98 k-points) and 19 s (288 k-points) on 4 vCPUs (AMD EPYC).", "Our DFT code, r²SCAN single point with band energies, 3 runs (9 atoms, 200 k-points): from 18 s (bands at 6 k-points) to 24 s (bands at 79 k-points) on 4 vCPUs (AMD EPYC), summing to 65 s.", "Our DFT code, HSE06 single point with band energies (9 atoms, 128 k-points, bands at 3 k-points): 1.8 min on 16 vCPUs (Intel Xeon).", "Our DFT code, HSE06 single point (9 atoms, 128 k-points): 55 s on 16 vCPUs (Intel Xeon).", "Our DFT code, r²SCAN single point with band energies (9 atoms, 162 k-points, bands at 4 k-points): 13 s on 4 vCPUs (Intel Xeon).", "Our DFT code, r²SCAN DFPT Γ-point phonons, permittivity and Born charges with their ground state (9 atoms, 200 k-points, further k-points of its own for the field's response): 65 s on 16 vCPUs (Intel Xeon).", "pydefect, finite-size charge corrections, 15 runs: 2 to 9 s each on 4 vCPUs, summing to 55 s.", "Its runs, timed or not, include those on the perfect crystal, and the semilocal search for the defect's structures."]}}